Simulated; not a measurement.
{"formula": "CoFe2PaO6", "space_group": "Pc", "property": "orbital make-up of the electronic states", "method": {"name": "r²SCAN+U (U = 2.3 eV on Co and 2.5 eV on Fe), with Löwdin's projections of the states", "program": "our DFT code", "known_error": "In our tests on eleven compounds of Cr to Ni, VASP's U, which acts on other orbitals than our DFT code's, gave the d states 1 to 9 points more of the valence edge, in one made the lowest empty state another band's, and moved the d states' centre up by up to 0.4 eV and the anion's p down by up to 0.6 in the five where those were compared, while another choice of orbitals often changes a share by 10 to 60% of itself."}, "notes": ["Our DFT code projects the states on free atoms' orbitals, made orthogonal by Löwdin's method, and our own script averages over energy, so counts and shares are approximate.", "A shell's centre is the mean energy of the middle 80% of its filled states, over all its element's atoms, and its marks are the means around their 10% and 90% points. Its count includes its share of the bonds, so a formally empty shell has one too.", "What a shell has below the lowest energy that is counted, as in the 2s bands of N, O and F, is left out, so its count can be short.", "Energies are from the valence-band top, and states are counted down to −12 eV. A shell may have gaps between its marks, so its centre is a mean and needn't be a level. Weight in a distant band can pull a mark far out, and the centre too.", "The U lowers the filled states of the shell that it acts on and raises the empty ones, so these figures depend on its size.", "In reality the 5f states of Pa are much changed by spin–orbit coupling and by correlation, which are left out, so their figures are only a rough guide.", "The shares of the highest filled and the lowest empty state are means over any states that are degenerate with them. Those within 0.3 eV can differ, since a flatter band nearby can outweigh that state.", "The rest of the states lies in shells that aren't named, such as most elements' outer s, or in no orbital, as between the atoms. Most metals' empty p shells aren't projected on, so their neighbours' counts and shares take in part of that weight.", "The d shell of Pa is wide enough to take in part of the neighbours' states, so its weight in the filled states can be too high.", "The remaining notes are on the crystal's structure and ground state.", "Few compounds of Pa have been made, so a missing competing phase is likelier than usual.", "In our tests on oxides, the gap in r²SCAN with a U missed measured ones by 0.5 eV on average, and was about as often too wide as too narrow.", "r²SCAN+U can choose the wrong magnetic order, or give one to a crystal that really has none.", "With a U, an order of the d orbitals can distort a crystal far more than it really does."], "caution": "The crystal's structure or ground state is in some doubt; see the notes after the results.", "values": {"filled_shells": {"Co 3d": {"electrons_per_atom": 7.2, "centre_eV": -3.65, "lower_mark_eV": -6.1, "upper_mark_eV": -1.4}, "Fe 3d": {"electrons_per_atom": 5.9, "centre_eV": -5.08, "lower_mark_eV": -7.7, "upper_mark_eV": -1.1}, "Pa 6d": {"electrons_per_atom": 1.6, "centre_eV": -5.13, "lower_mark_eV": -6.9, "upper_mark_eV": -2.7}, "Pa 5f": {"electrons_per_atom": 1.5, "centre_eV": -3.35, "lower_mark_eV": -5.7, "upper_mark_eV": -1.5}, "O 2p": {"electrons_per_atom": 4.9, "centre_eV": -3.94, "lower_mark_eV": -6.4, "upper_mark_eV": -1.8}}, "shares_within_0.3_eV_of_the_valence_band_top_percent": {"Fe 3d": 77, "O 2p": 15, "Pa 5f": 4, "Co 3d": 3, "Pa 6d": 1, "the rest": 1}, "shares_within_0.3_eV_of_the_conduction_band_bottom_percent": {"Fe 3d": 76, "Pa 5f": 14, "O 2p": 7, "Pa 6d": 1, "the rest": 2}, "shares_of_the_highest_filled_state_percent": {"Fe 3d": 72, "O 2p": 20, "Co 3d": 4, "Pa 5f": 1, "Pa 6d": 1, "the rest": 1}, "shares_of_the_lowest_empty_state_percent": {"Fe 3d": 81, "Pa 5f": 13, "O 2p": 4, "Pa 6d": 1, "the rest": 2}, "other_spins_edge_below_the_valence_band_top_eV": 0.87, "other_spins_edge_above_the_conduction_band_bottom_eV": 0.47, "top_and_bottom_have_opposite_spins": true}, "structure": {"cell": {"a": 5.319, "b": 5.499, "c": 9.335, "beta": 124.63}, "sites": [["Co", "2a", 0, 0.2145, 0], ["Fe", "2a", 0.2289, 0.2146, 0.7219], ["Fe", "2a", 0.7198, 0.245, 0.2187], ["Pa", "2a", 0.5032, 0.3227, 0.4915], ["O", "2a", 0.1094, 0.1694, 0.4684], ["O", "2a", 0.3196, 0.3076, 0.9538], ["O", "2a", 0.409, 0.1184, 0.2625], ["O", "2a", 0.604, 0.3842, 0.7721], ["O", "2a", 0.8271, 0.0306, 0.6213], ["O", "2a", 0.9516, 0.4803, 0.137]], "relaxed_in": "r²SCAN+U (U = 2.3 eV on Co and 2.5 eV on Fe)", "starting_structure": "a calculated one from the Alexandria database"}, "ground_state": {"method": "r²SCAN+U", "program": "our DFT code", "energy_above_hull_meV_per_atom": 97, "magnetic_order": "ferrimagnetic"}, "notes_on_the_results": {"notes": ["The remaining notes are on the crystal's structure and ground state.", "The crystal's relaxation began in space group P2_1/c with 20 atoms in the primitive cell, and didn't keep that symmetry.", "The lowest calculated mixture of competing phases rests on the fitted energy of Co, with which that metal's compounds are usually off by 0.1 eV for each of its atoms, and seldom by over 0.3. Alloys and other metal-rich compounds of Co are left out in r²SCAN+U, and one of them might lower the mixture.", "The electrons with a U may settle in several states, and this is the lowest that a search found in this cell."]}, "run_times": {"this_property": ["Our DFT code, r²SCAN+U single point with density of states (20 atoms, 100 k-points, 880-point k-mesh for the density of states, spin-polarised): 5.8 min on 16 vCPUs (Intel Xeon)."]}}